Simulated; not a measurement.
{"title": "The residual resistivity of Al3Sc (L12) with In on sites of Al, 25.0 for each 100 of all its sites, which is 33% of its Al sites", "composition, at.%": {"Sc": 25.0, "Al": 50.0, "In": 25.0}, "the perfect crystal": "Al3Sc (L12), Pm-3m (221)", "series": ["The residual resistivity of Al3Sc (L12) with In on sites of Al", "The residual resistivity of Al3Sc (L12) with defects, about 25 for each 100 of all the crystal's sites", "The residual resistivity of aluminides with In on sites of Al, about 25 for each 100 of all the crystal's sites"], "method": "The Kubo–Greenwood formula, summed by our own script on the levels and velocities of plane-wave PAW DFT in VASP 6.6.1, in r²SCAN, PBEsol and LDA, all on structures that PBEsol relaxed at 400 eV on 2×2×2 k-points. Each method has one self-consistent run on each cell, on 8 other inequivalent k-points, at 400 eV, with a Gaussian smearing of 0.1 eV and the PBE PAW datasets Al, Sc_sv and In. The runs have no spin, and no moments were tried. A periodic cell conducts perfectly by itself, so each one's conductivity, as a mean over directions, was summed with an added scattering rate η of 0.1 to 0.5 eV (a Lorentzian's half width), and fitted to 1/(ρ + aη) + cη. The result is the cells' mean ρ, and the extrapolation is our own. The atoms are at rest, so it leaves out phonons, as well as grain boundaries, surfaces, spin–orbit coupling and localisation beyond the cell.", "structures found by": "Three supercells of different shapes each had 52 Sc and 156 Al sites. In each, 52 random Al atoms were replaced by In. Each cell was shaken and relaxed on the learned potential PET-MAD, and PBEsol then relaxed its atoms and its cell. The disorder is frozen in, and wasn't annealed. We didn't calculate whether the crystal would hold so much, or would hold it in this form, so a real film may instead have other defects, clusters or a second phase.", "our tests": "We compared about 680 of our results with about 3 defects for each 100 sites, in PBEsol, with the dilute limit by another method and program, which they needn't match exactly. In hosts with ample carriers, about 530 defects with no spin gave a median of 0.99 times that limit, with four fifths between 0.78 and 1.22 times, and all between 0.3 and 2.5. Another 70 weak scatterers, whose limit is under 5 µΩ·cm, gave 0.8 to 2.3 times, and 34 that were run with spin 0.2 to 1.9. In semimetals and other hosts with few carriers, 46 gave 0.1 to 3.3 times. That leaves out the cases that we call unresolved and ten whose guests lay in another place, and no larger amount was compared. The functionals share these errors, so their spread is no bound on them.", "lab check": "This method narrowly passed its lab check on crystals. r²SCAN (or PBEsol, for three with moments) was off by a factor of 1.32 on average, where our limit for passing is 1.35, against the measured residual resistivities of 21 crystals with 2 to 26% of vacancies or solutes. It gave 0.6 to 1.3 times the measured value, but 3.5 times for one nitride whose perfect crystal is unstable. It put in the right order all ten pairs that differ only in amount, and whose measured values differ by over 20%. None had interstitials or exchanged atoms, and none was of NiAl, TiN, Ru, Mo, Rh or Ir.", "doubts": ["Some of these results are doubtful; see the notes after them."], "results": {"r²SCAN": {"the residual resistivity, in µΩ·cm": 12.7, "the same from each cell alone, µΩ·cm": [15.7, 14.1, 8.2], "the same from η of 0.2 to 0.6 eV, µΩ·cm": 14.5, "the same for the perfect crystal, which should give zero, µΩ·cm": 0.2, "states at the Fermi level, per eV and atom": 0.33, "the perfect crystal's states there": 0.29}, "PBEsol": {"the residual resistivity, in µΩ·cm": 12.8, "the same from each cell alone, µΩ·cm": [15.2, 14.6, 8.6], "the same from η of 0.2 to 0.6 eV, µΩ·cm": 14.8, "the same for the perfect crystal, which should give zero, µΩ·cm": 0.3, "states at the Fermi level, per eV and atom": 0.38, "the perfect crystal's states there": 0.31}, "LDA": {"the residual resistivity, in µΩ·cm": 12.9, "the same from each cell alone, µΩ·cm": [15.4, 14.7, 8.7], "the same from η of 0.2 to 0.6 eV, µΩ·cm": 14.9, "the same for the perfect crystal, which should give zero, µΩ·cm": 0.3, "states at the Fermi level, per eV and atom": 0.38, "the perfect crystal's states there": 0.31}}, "the methods' range, as % of their mean": 2, "the resistivity over the number of defects for each 100 of all the sites, µΩ·cm": {"r²SCAN": 0.51, "PBEsol": 0.51, "LDA": 0.52}, "each element's rough share of the states at the Fermi level within the atoms' spheres, in r²SCAN, %": {"Sc": 55, "Al": 16, "In": 30}, "the relaxed cells, in PBEsol": {"density, g/cm³": 4.75, "the perfect crystal's density, g/cm³": 3.09, "swelling over the perfect crystal with as many sites, % by volume (unsure by 0.5 points or more)": 10.2, "the largest principal strain of any cell against the perfect crystal, at equal volumes, % (unsure by up to 2 points)": 0.1, "rms move of the atoms from their sites, Å": 0.08, "shortest and typical distance from an atom of the first element to the nearest of the second, Å": {"In–In": [2.94, 3.02], "In–Sc": [2.9, 2.97], "In–Al": [2.88, 2.95], "Sc–Sc": [4.04, 4.12], "Sc–Al": [2.85, 2.9], "Al–Al": [2.77, 2.86]}}, "the first cell": {"vectors, Å": [[-0.008, 8.421, -12.642], [-0.001, 12.636, 8.431], [16.825, -0.006, 0.007]], "atoms, Å": [["Al", 16.76, 10.52, -10.49], ["Al", 2.08, 8.48, -10.45], ["Al", 16.8, 6.23, -2.12], ["Al", 2.07, 4.37, -2.12], ["Al", 2.06, 6.29, -4.2], ["Al", 16.79, 6.23, 2.12], ["Al", 2.07, 4.25, 2.14], ["Al", 2.06, 6.25, 0.0], ["Al", 0.05, 10.53, -6.37], ["Al", 2.08, 10.56, -8.47], ["Al", 16.79, 10.58, -2.09], ["Al", 2.07, 10.57, -4.21], ["Al", 16.78, 10.6, 2.13], ["Al", 16.8, 10.56, 6.31], ["Al", 2.04, 10.58, 4.16], ["Al", 0.09, 14.68, -6.34], ["Al", 2.07, 12.61, -6.32], ["Al", 2.08, 14.65, -8.41], ["Al", 0.07, 14.74, -2.05], ["Al", 2.05, 12.61, -2.13], ["Al", 2.05, 14.7, -4.21], ["Al", 16.71, 14.72, 2.08], ["Al", 2.06, 12.66, 2.09], ["Al", 2.05, 14.71, 0.03], ["Al", 2.02, 12.55, 6.3], ["Al", 2.08, 16.8, -2.06], ["Al", 16.7, 6.3, -6.35], ["Al", 2.1, 6.33, -8.5], ["Al", 4.13, 10.52, -10.52], ["Al", 6.27, 8.42, -10.54], ["Al", 6.32, 2.06, 0.07], ["Al", 4.13, 6.28, -2.12], ["Al", 6.3, 6.27, -4.26], ["Al", 4.1, 6.26, 2.1], ["Al", 6.28, 6.31, -0.03], ["Al", 4.12, 10.57, -6.3], ["Al", 4.21, 10.58, -2.15], ["Al", 6.22, 10.58, -4.22], ["Al", 4.11, 10.54, 2.11], ["Al", 6.21, 10.56, -0.08], ["Al", 6.28, 16.74, -6.23], ["Al", 4.14, 14.68, -6.26], ["Al", 6.25, 12.64, -6.25], ["Al", 6.27, 12.62, -2.15], ["Al", 6.29, 14.68, -4.28], ["Al", 4.13, 14.77, 2.06], ["Al", 6.35, 12.73, 6.39], ["Al", 4.2, 18.98, -2.07], ["Al", 6.27, 19.0, -4.2], ["Al", 4.21, 6.31, -6.34], ["Al", 6.27, 4.35, -6.34], ["Al", 6.27, 6.33, -8.4], ["Al", 8.44, 10.46, -10.55], ["Al", 10.58, 8.53, -10.51], ["Al", 10.57, 2.08, -0.05], ["Al", 8.47, 6.28, -2.15], ["Al", 10.55, 4.13, -2.14], ["Al", 10.56, 6.23, -4.16], ["Al", 10.53, 10.49, -8.47], ["Al", 10.55, 8.29, -2.17], ["Al", 10.59, 8.4, 2.14], ["Al", 10.52, 16.69, -6.27], ["Al", 8.45, 14.71, -6.28], ["Al", 10.53, 12.75, -6.32], ["Al", 10.52, 14.74, -8.31], ["Al", 8.41, 14.71, -2.13], ["Al", 10.53, 12.85, -2.09], ["Al", 10.52, 14.72, -4.25], ["Al", 10.62, 12.74, 2.11], ["Al", 10.59, 14.74, 0.03], ["Al", 8.51, 2.11, -2.09], ["Al", 10.57, 12.82, 6.33], ["Al", 10.59, 14.78, 4.26], ["Al", 8.41, 6.24, -6.33], ["Al", 10.6, 4.3, -6.32], ["Al", 10.59, 6.29, -8.45], ["Al", 12.7, 10.5, -10.51], ["Al", 14.7, 8.46, -10.51], ["Al", 14.72, 2.13, 0.12], ["Al", 12.65, 6.23, -2.16], ["Al", 14.69, 4.24, -2.13], ["Al", 14.71, 6.26, -4.28], ["Al", 14.76, 4.15, 2.14], ["Al", 14.74, 6.22, -0.03], ["Al", 14.73, 8.34, -6.35], ["Al", 14.75, 10.49, -8.49], ["Al", 12.69, 10.58, 2.11], ["Al", 14.77, 10.6, 0.05], ["Al", 14.74, 10.58, 4.13], ["Al", 12.54, 14.73, -6.32], ["Al", 14.77, 14.7, -8.43], ["Al", 12.65, 14.72, -2.03], ["Al", 14.77, 12.68, -2.02], ["Al", 12.63, 14.78, 2.1], ["Al", 14.72, 12.66, 2.11], ["Al", 14.72, 14.75, 0.01], ["Al", 12.64, 2.14, -2.12], ["Al", 14.69, 14.78, 4.11], ["Al", 12.72, 18.97, -2.06], ["Al", 14.68, 16.83, -2.03], ["Al", 14.71, 18.94, -4.11], ["Al", 12.7, 6.26, -6.33], ["Al", 14.71, 16.84, 2.09], ["Al", 14.68, 6.3, -8.36], ["Sc", 16.77, 8.42, -12.59], ["Sc", 16.75, 4.25, -4.24], ["Sc", 16.78, 4.24, 0.04], ["Sc", 16.78, 8.45, -8.41], ["Sc", 16.81, 8.37, -4.26], ["Sc", 16.79, 8.37, 0.0], ["Sc", 0.0, 8.42, 4.21], ["Sc", 0.03, 12.61, -8.46], ["Sc", 0.06, 12.63, -4.19], ["Sc", 16.79, 12.68, 0.02], ["Sc", 16.8, 12.61, 4.17], ["Sc", -0.01, 16.82, -4.16], ["Sc", 16.78, 16.8, 0.0], ["Sc", 4.23, 8.44, -12.56], ["Sc", 4.18, 4.29, -4.25], ["Sc", 4.15, 4.26, 0.02], ["Sc", 4.16, 8.4, -8.47], ["Sc", 4.16, 8.42, -4.22], ["Sc", 4.17, 8.38, -0.02], ["Sc", 4.15, 8.38, 4.23], ["Sc", 4.11, 12.62, -8.4], ["Sc", 4.15, 12.61, -4.24], ["Sc", 4.15, 12.62, 0.0], ["Sc", 4.12, 12.62, 4.18], ["Sc", 4.19, 16.81, -4.2], ["Sc", 4.16, 16.9, 0.01], ["Sc", 8.42, 0.1, 0.0], ["Sc", 8.48, 4.25, -4.22], ["Sc", 8.43, 4.14, -0.04], ["Sc", 8.44, 8.4, -8.45], ["Sc", 8.43, 8.31, -4.19], ["Sc", 8.42, 8.38, -0.05], ["Sc", 8.46, 8.37, 4.29], ["Sc", 8.46, 12.62, -8.37], ["Sc", 8.39, 12.71, -4.2], ["Sc", 8.45, 12.69, -0.05], ["Sc", 8.48, 12.7, 4.27], ["Sc", 8.39, 16.76, -4.24], ["Sc", 8.44, 16.88, 0.04], ["Sc", 12.65, 8.48, -12.58], ["Sc", 12.64, 4.2, -4.23], ["Sc", 12.69, 4.14, -0.04], ["Sc", 12.65, 8.39, -8.47], ["Sc", 12.64, 8.3, -4.22], ["Sc", 12.65, 8.4, -0.01], ["Sc", 12.61, 8.38, 4.23], ["Sc", 12.62, 12.62, -8.42], ["Sc", 12.59, 12.71, -4.18], ["Sc", 12.66, 12.7, 0.05], ["Sc", 12.64, 12.71, 4.16], ["Sc", 12.64, 16.81, -4.17], ["Sc", 12.65, 16.84, 0.03], ["In", 2.05, 2.12, 0.08], ["In", 2.08, 8.4, -6.34], ["In", 2.06, 8.39, -2.14], ["In", 2.05, 8.36, 2.13], ["In", 2.05, 10.56, -0.01], ["In", 2.06, 16.81, -6.33], ["In", 16.77, 2.16, -2.1], ["In", 2.05, 14.76, 4.18], ["In", 16.75, 18.95, -2.03], ["In", 2.08, 18.98, -4.12], ["In", 2.04, 4.28, -6.37], ["In", 6.32, 4.26, -2.08], ["In", 6.29, 4.2, 2.07], ["In", 6.28, 8.37, -6.29], ["In", 6.26, 10.53, -8.44], ["In", 6.26, 8.36, -2.14], ["In", 6.24, 8.41, 2.06], ["In", 4.22, 10.57, 6.35], ["In", 6.3, 10.51, 4.27], ["In", 6.26, 14.71, -8.32], ["In", 4.12, 14.7, -2.12], ["In", 6.26, 12.59, 2.08], ["In", 6.3, 14.78, 0.01], ["In", 4.15, 2.1, -2.07], ["In", 6.3, 14.77, 4.18], ["In", 6.3, 16.88, -2.13], ["In", 8.48, 6.32, 2.12], ["In", 10.54, 4.08, 2.11], ["In", 10.56, 6.27, -0.11], ["In", 8.43, 10.55, -6.29], ["In", 10.53, 8.26, -6.33], ["In", 8.37, 10.55, -2.12], ["In", 10.53, 10.55, -4.15], ["In", 8.44, 10.53, 2.08], ["In", 10.57, 10.54, 0.01], ["In", 8.42, 10.54, 6.39], ["In", 10.56, 10.55, 4.2], ["In", 8.55, 14.79, 2.12], ["In", 8.4, 19.01, -2.1], ["In", 10.54, 16.77, -2.08], ["In", 10.56, 19.0, -4.17], ["In", 12.66, 6.27, 2.12], ["In", 12.61, 10.5, -6.36], ["In", 12.67, 10.57, -2.07], ["In", 14.75, 8.32, -2.09], ["In", 14.78, 10.52, -4.23], ["In", 14.75, 8.44, 2.11], ["In", 12.63, 10.53, 6.33], ["In", 14.76, 16.82, -6.33], ["In", 14.76, 12.67, -6.36], ["In", 14.75, 14.72, -4.11], ["In", 14.71, 12.65, 6.32]]}, "notes_on_the_results": {"doubts": ["In r²SCAN, PBEsol and LDA the cells differ so much that the value is over 15% unsure."]}, "run_times": ["relaxations with the learned potential PET-MAD, and not DFT, 4 runs (208 atoms): 21 to 47 s each on 4 vCPUs (AMD EPYC, Intel Xeon).", "PBEsol relaxation, in VASP, 4 runs (208 atoms): 578 to 2,078 s each on 32 vCPUs (AMD EPYC).", "r²SCAN single point with optical matrix elements, in VASP, 6 runs (208 atoms): 1,644 to 5,827 s each on 32 vCPUs (AMD EPYC).", "PBEsol single point with optical matrix elements, in VASP, 6 runs (208 atoms): 1,026 to 2,054 s each on 32 vCPUs (AMD EPYC, Intel Xeon).", "LDA single point with optical matrix elements, in VASP, 6 runs (208 atoms): 1,323 to 3,129 s each on 32 vCPUs (AMD EPYC, Intel Xeon)."]}